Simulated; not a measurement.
{"formula": "LaPd4CuIn2", "space_group": "R-3m", "property": "core-level shift in X-ray photoemission", "of": {"line": "In 3d", "reference": "indium, in space group 139"}, "method": {"name": "r²SCAN without spin–orbit coupling, with a core electron lifted to the Fermi level on one atom in a supercell of 32 atoms, and the valence electrons relaxed (ΔSCF). Our own script subtracts the reference crystal's result", "program": "VASP 6.6.1", "known_error": "In our tests on 43 lines of metals it missed the measured shifts by 0.3 eV on average, and Pd's and Pt's in intermetallics were about 0.6 too high."}, "notes": ["A positive shift is a higher binding energy than the reference's. The initial-state part is from the level's depth in the ground state, and the screening part is positive where the hole is screened less well than in the reference. Satellites, vibrations and surfaces are left out.", "The level's depth is from the crystal's own cell, and the screening part from two runs of the supercell with the same settings, with the hole and without. There the hole's atom is a species of its own, and the others may have softer PAW files.", "The reference was calculated at its measured structure."], "values": {"binding_energy_from_the_fermi_level_eV": 443.58, "binding_energy_shift_eV": -0.32, "initial_state_part_eV": -0.4, "screening_part_eV": 0.08, "counted_from": "the Fermi level", "reference_counted_from": "the Fermi level"}, "structure": {"cell": {"a": 4.464, "c": 26.395}, "sites": [["La", "3a", 0, 0, 0], ["Pd", "6c", 0, 0, 0.1324], ["Pd", "6c", 0, 0, 0.4026], ["Cu", "3b", 0, 0, 0.5], ["In", "6c", 0, 0, 0.2359]], "relaxed_in": "r²SCAN", "starting_structure": "a calculated one from the Alexandria database"}, "ground_state": {"method": "r²SCAN", "program": "our DFT code", "energy_above_hull_meV_per_atom": 74, "magnetic_order": "none"}, "run_times": {"this_property": ["VASP, r²SCAN ground state with its core levels, 2 runs: 42 s (1 atom, 20×20×20 k-mesh) and 11 min (8 atoms, 722 k-points) on 16 vCPUs (AMD EPYC).", "VASP, r²SCAN ΔSCF core-level binding energy from a ground state and a core-hole run, 2 runs: 4.8 min (27 atoms, 75 k-points) and 7.8 min (32 atoms, 50 k-points) on 16 vCPUs (AMD EPYC).", "Together these used 6.4 vCPU-hours.", "Its runs, timed or not, include those on its reference."]}}